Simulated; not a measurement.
{"formula": "Sc2Ni3Al5", "space_group": "Cmc2_1", "property": "plasma frequency and Fermi velocity", "method": {"name": "r²SCAN", "program": "The DFT code and BoltzTraP2 26.3.1", "known_error": "In our tests on 28 metals, its plasma frequencies missed the measured ones by 13% in the median and were mostly too high, most of all in the magnets Fe and FeSn, at 1.7 and 2.6 times the measured."}, "notes": ["BoltzTraP2 interpolated the bands from 330 irreducible k-points. The sums over the Fermi surface are at 300 K, without spin–orbit coupling. The plasma frequency is Drude's, unscreened. All electrons are taken to have one mean free path λ, which isn't calculated. Correlations that make electrons heavier are left out."], "structure": {"cell": {"a": 4.038, "b": 23.881, "c": 6.26}, "sites": [["Sc", "4a", 0, 0.0207, 0], ["Sc", "4a", 0, 0.3259, 0.0595], ["Ni", "4a", 0, 0.1089, 0.7536], ["Ni", "4a", 0, 0.2736, 0.5733], ["Ni", "4a", 0, 0.4541, 0.7807], ["Al", "4a", 0, 0.0972, 0.3662], ["Al", "4a", 0, 0.2074, 0.8635], ["Al", "4a", 0, 0.2126, 0.2746], ["Al", "4a", 0, 0.3734, 0.5267], ["Al", "4a", 0, 0.4453, 0.1731]], "relaxed_in": "r²SCAN", "starting_structure": "a calculated one from the Alexandria database"}, "values": {"plasma_frequency_eV": 3.58, "rms_fermi_velocity_1e5_m_per_s": 4.12, "resistivity_times_mean_free_path_1e-16_ohm_m2": 16.4, "lowest_plasma_frequency_eV": 1.9, "highest_plasma_frequency_eV": 5.02, "resistivity_times_mean_free_path_along_best_axis_1e-16_ohm_m2": 8.49, "resistivity_times_mean_free_path_along_worst_axis_1e-16_ohm_m2": 57.2}, "ground_state": {"method": "r²SCAN", "program": "dft", "energy_above_hull_meV_per_atom": 73, "magnetic_order": "none"}, "notes_on_the_results": {"notes": ["The plasma frequency is 5.02 eV along a, 3.10 along c and 1.90 along b, with a root mean square of 3.58. On their own k-mesh, these sums have 0.44 states per eV and atom at the Fermi level.", "The resistivity times λ is 8.49 × 10⁻¹⁶ Ω m² along a, 21.1 along c and 57.2 along b, with a harmonic mean of 16.4."]}, "run_times": {"this_property": ["r²SCAN single point with band energies, 5 runs (20 atoms, 160 k-points): from 23 s (bands at 170 k-points) to 2.1 min (bands at 320 k-points) on 16 vCPUs, summing to 4.3 min.", "BoltzTraP2, band interpolation and Boltzmann transport, 3 runs (20 atoms, 12 bands): from 4 s (68 irreducible k-points) to 4 s (330 irreducible k-points) on 4 vCPUs (AMD EPYC), summing to 12 s.", "Together these used 70 vCPU-minutes."]}}